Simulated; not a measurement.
{"formula": "SrMn2As2", "space_group": "P-3m1", "property": "sound speeds, the Debye temperature, and rough estimates of the thermal conductivity", "method": {"name": "Christoffel's equation for sound, starting from the crystal as relaxed in PBE", "program": "dft", "run_in": "PBE", "by_quantity": ["Debye temperature, longitudinal speed of sound, transverse speed of sound: PBE, from the elastic constants"], "in_general": "The elastic constants, from strained cells in the ground state's own method, give the speeds and the Debye temperature. Cahill's model gives the conductivity of a glass, and Slack's formula a rough one for the crystal, with no scattering calculated and the anharmonicity guessed from Poisson's ratio. In our test on 51 measured crystals, with r²SCAN's elastic constants, Slack's was typically off by a factor of 2.6, either way. The ground state's own program gives the stresses. Our own scripts fit the elastic constants to them, and apply the published formulas."}, "values": {"longitudinal_sound_speed_of_a_polycrystal_in_km/s": 4.31, "shear_sound_speed_of_a_polycrystal_in_km/s": 2.56, "Debye_mean_of_the_sound_speeds_in_km/s": 2.82, "highest_sound_speed_in_any_direction_in_km/s": 4.65, "lowest_sound_speed_in_any_direction_in_km/s": 2.16, "acoustic_impedance_of_a_polycrystal_in_MRayl": 22.1, "Debye_temperature_from_the_elastic_constants_in_K": 297, "least_lattice_thermal_conductivity_at_300_K_by_Cahill's_model_in_W/(m_K)": 0.62, "lattice_thermal_conductivity_at_300_K_by_Slack's_formula_in_W/(m_K)": null}, "structure": {"cell": {"a": 4.225, "c": 7.273}, "sites": [["Sr", "1a", 0, 0, 0], ["Mn", "2d", "1/3", "2/3", 0.3889], ["As", "2d", "1/3", "2/3", 0.7242]], "relaxed_in": "PBE", "starting_structure": "a calculated one from the Materials Project"}, "notes_on_the_results": {"notes": ["Sound, from the elastic constants by the DFT code's PBE: in a polycrystal 4.31 km/s lengthwise and 2.56 in shear, from a bulk modulus of 50.4 GPa, a shear modulus of 33.7 GPa and a density of 5.13 g/cm³. Its acoustic impedance is 22.1 MRayl.", "The three waves' speeds in km/s are 4.23, 2.97 and 2.16 along a; 4.55, 2.69 and 2.69 along c. Over all directions they range from 2.16 to 4.65.", "Debye temperature: 297 K, from a mean speed of 2.82 km/s, which is over the single crystal's directions and weights the slowest waves most.", "Cahill's model gives 0.62 W/(m K) at 300 K for the conductivity that its lattice would have as a glass, which is roughly the least that it could have.", "In PBE it is a metal, whose electrons carry and scatter heat, so Slack's estimate is left out."]}, "run_times": {"this_calculation": ["PBE relaxation in a fixed cell for the elastic constants, 5 runs (5 atoms, 2,560 k-points, spin-polarised): from 40 s (3 steps) to 5.8 min (5 steps) on 16 vCPUs, summing to 13 min."]}}